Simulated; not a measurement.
{"formula": "AcScO2Se", "space_group": "P4mm", "property": "refractive index and optical absorption", "method": {"name": "r²SCAN by independent particles, moved to HSE06's gap, without excitons, local fields, phonons or spin–orbit coupling", "program": "dft", "known_error": "In our tests on 54 crystals with direct gaps over 1.2 eV, it missed the refractive index measured below the gap by 3% on average, while Abbe numbers were about a quarter too high, and absorption near the edge was often only half the measured."}, "notes": ["The onsets share the error of HSE06's gap. In our tests on 150 semiconductors to which it gave 1 to 4 eV, HSE06 missed the measured gap by 0.3 eV on average, and was up to about 1 eV too narrow in ionic ones.", "The remaining notes are on the crystal's structure and ground state.", "The gap in r²SCAN is typically 20 to 30% too narrow, by our tests.", "With spin–orbit coupling a gap in r²SCAN is usually too narrow, so it needn't be nearer the real one than the gap without."], "caution": "Some of these results are doubtful; see the notes after them.", "values": {"refractive_index_at_long_wavelengths": 2.15, "electronic_permittivity": 4.6, "refractive_index_at_589_nm": 2.21, "refractive_index_at_589_nm_by_polarisation": {"across c": 2.19, "along c": 2.27}, "birefringence_at_long_wavelengths": 0.061, "birefringence_at_589_nm": 0.082, "abbe_number": 24, "onset_of_direct_absorption_at_1_per_μm_eV": 4.7, "onset_above_band_gap_eV": 0.99, "onset_of_direct_absorption_at_10_per_μm_eV": 4.98, "direct_absorption_at_589_nm_per_μm": 0, "efficiency_of_an_ideal_solar_cell_0.5_μm_thick_by_direct_absorption_percent": 0.0}, "structure": {"cell": {"a": 4.073, "c": 6.166}, "sites": [["Sc", "1a", 0, 0, 0], ["Ac", "1b", 0.5, 0.5, 0.3365], ["O", "2c", 0.5, 0, 0.0978], ["Se", "1a", 0, 0, 0.5756]], "relaxed_in": "r²SCAN", "starting_structure": "a calculated one from the Alexandria database"}, "ground_state": {"method": "r²SCAN", "program": "dft", "energy_above_hull_meV_per_atom": 75, "magnetic_order": "none"}, "notes_on_the_results": {"notes": ["Every transition is moved up by 0.78 eV, which makes the least direct gap 4.42 eV, as in HSE06. The band gap in HSE06 is 3.71 eV, and without phonons nothing is absorbed between the two.", "The transition across r²SCAN's least direct gap, at Z, is weak: its Kane energy 2|p|²/m is 0.14 eV, as a mean over polarisations (0.21 across c and 0.00 along c). That is summed over the 2 transitions within about 0.03 eV of the lowest. The first transition at that point whose mean Kane energy is 1 eV or more lies 0.45 eV higher.", "The polarisations' onsets lie close together: their spread, from where one reaches 1 per μm to where all do, is 0.07 eV.", "Up to 11 eV, the mean ε₂, smoothed by 0.1 eV, has peaks of 9.0 at 5.8 eV, 6.2 at 6.5 eV and 6.5 at 8.7 eV.", "Spin–orbit coupling, which is left out, narrows the least direct gap by 0.22 eV, and may move the onsets by as much."]}, "run_times": {"this_property": ["HSE06 single point with band energies (5 atoms, 108 k-points, bands at 4 k-points): 33 s on 16 vCPUs (Intel Xeon).", "r²SCAN single point with independent-particle optics, 2 runs (5 atoms, 150 k-points): 20 s (1 k-point for the optics, 29 empty bands) and 2.8 min (38 empty bands, k·p interpolation between the k-points) on 4 vCPUs (Intel Xeon).", "Together these used 21 vCPU-minutes."]}}